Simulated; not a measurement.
{"formula": "Ga4As3P", "space_group": "P-43m", "property": "point defect", "of": {"defect": "As vacancy"}, "method": {"name": "r²SCAN supercell at one k-point, searched from several starting structures in PBEsol, corrected for its size, and set against HSE06's band edges", "program": "VASP 6.6.1, with our DFT code for the band edges and the permittivity, and pydefect 0.10.1 for the correction", "known_error": "Seven anion vacancies' levels were 0.6 eV from measured ones on average; formation energies were 0.5 eV off for Schottky and Frenkel pairs, nearly all in halides, and a like calculation of neutral oxygen vacancies was 0.8 eV off."}, "notes": ["The remaining notes are on the crystal's structure and ground state.", "The gap in r²SCAN is typically 20 to 30% too narrow, by our tests."], "caution": "Some of these results are doubtful; see the notes after them.", "structure": {"cell": {"a": 5.611}, "sites": [["Ga", "4e", 0.2457, 0.2457, 0.2457], ["As", "3c", 0, 0.5, 0.5], ["P", "1a", 0, 0, 0]], "relaxed_in": "r²SCAN", "starting_structure": "an ordered model of a disordered alloy, made by putting other elements into a structure from the Materials Project or the Crystallography Open Database and relaxing it with the learned potential PET-OMat"}, "values": {"host_band_gap_eV": 1.67, "stable_charges": [3, 1, -1, -2, -3], "transition_levels": [{"charges": "+3/+1", "above_valence_band_eV": 0.01, "below_conduction_band_eV": 1.66}, {"charges": "+1/-1", "above_valence_band_eV": 0.7, "below_conduction_band_eV": 0.97}, {"charges": "-1/-2", "above_valence_band_eV": 1.57, "below_conduction_band_eV": 0.1}, {"charges": "-2/-3", "above_valence_band_eV": 1.57, "below_conduction_band_eV": 0.1}], "formation_energy_with_fermi_level_at_valence_band_top_eV": {"+3": 2.22, "+2": 2.37, "+1": 2.24, "0": 3.15, "-1": 3.64, "-2": 5.21, "-3": 6.78}, "formation_energy_with_fermi_level_in_mid_gap_eV": 2.81, "growth_for_these_energies": {"favours_the_defect": "most", "chemical_potentials_from_elements_at_0_K_eV": {"As": -0.91}, "in_equilibrium_with": ["the phases into which the crystal would decompose, in its place", "elemental Ga", "solid GaP from the Materials Project"]}, "opposite_growth": {"chemical_potentials_from_elements_at_0_K_eV": {"As": 0.0}, "in_equilibrium_with": ["the phases into which the crystal would decompose, in its place", "elemental As"], "adds_to_formation_energy_eV": 0.91}, "unpaired_electrons": {"+3": 0, "+1": 0, "-1": 0, "-2": 1, "-3": 0}, "capture_of_a_carrier": {"charge_before": 0, "captures": "hole", "zero_phonon_line_eV": 0.9, "relaxation_energy_eV": 0.74, "mean_phonon_energy_meV": 12, "huang_rhys_factor": 61.4, "classical_barrier_to_nonradiative_capture_eV": 0.01, "emission_peak_if_radiative_eV": null, "emission_width_at_300_K_eV": null}}, "ground_state": {"method": "r²SCAN", "program": "our DFT code", "energy_above_hull_meV_per_atom": 5, "magnetic_order": "none"}, "notes_on_the_results": {"notes": ["Charges from +3 to −3 were calculated, in a supercell of 48 atoms whose images lie 9.7 Å apart. There, at one mean-value k-point, away from Γ, VASP relaxed 19 defect structures with PBEsol, and then, with r²SCAN, the best at each charge that the defect held. A relaxation stops, often at its first step in the second functional, once it is predicted to gain under 4 meV more in the first or 8 meV in the second, and that gain is counted. One that runs out of steps may have up to 50 meV left. The size correction (after Kumagai and Oba) uses a static permittivity of 12.9.", "Aligned by the mean electrostatic potential, HSE06's valence-band top lies 0.18 eV below r²SCAN's, and its conduction-band bottom 0.23 eV above r²SCAN's, whose gap is 1.26 eV with the supercell's settings. Unless it is said below, a deep level stays put while those edges move, so its depth changes by that edge's shift.", "The level (+3/+1) takes more than one electron at once (negative U), and there the charge +2 lies 0.14 eV higher. The level (+1/−1) takes more than one electron at once (negative U), and there the charge 0 lies 0.21 eV higher.", "At a charge of +3, its 4 nearest Ga (at first 2.44 Å away) move about 0.5 Å outwards. At a charge of +1, its 4 nearest Ga (at first 2.44 Å away) move by up to 0.4 Å outwards and 0.4 Å inwards. At a charge of −1, its 4 nearest Ga (at first 2.44 Å away) move about 0.35 Å inwards. At a charge of −2, with one unpaired electron and 44% of the atoms' spin on four Ga, its 4 nearest Ga (at first 2.44 Å away) move about 0.5 Å inwards. At a charge of −3, its 4 nearest Ga (at first 2.44 Å away) move about 0.6 Å inwards.", "These energies put the crystal 5 meV per atom above its competing phases of other formulas, which is within the functional's error, so it is taken as level with them, which narrows the chemical potentials' range or fixes them.", "At a charge of 0 the defect can capture a hole from the valence-band top, which frees 0.90 eV. The atoms then move, by 12.1 amu^½ Å in mass-weighted distance, and give 0.74 eV to phonons, so the emission peaks at 0.17 eV. By the forces that set off that motion, the phonons' mean energy is 12 meV, and so the Huang–Rhys factor is 61. That makes the band 0.22 eV wide at half its height in the cold, and 0.46 eV at 300 K. The two states' parabolas cross 0.01 eV up, which is the classical barrier to capture without light. Any error in HSE06's gap passes into these energies. This capture is at the level (+1/0), 0.90 eV above the valence-band top and 0.77 eV below the conduction-band bottom. That isn't among the levels above, since the state at a charge of 0 misses being stable by 0.21 eV where it comes nearest. In that state, with one unpaired electron and 40% of the atoms' spin on three Ga, its 4 nearest Ga (at first 2.44 Å away) move by 0.2 to 0.4 Å inwards. Stiff modes rule the phonons' mean energy, so the Huang–Rhys factor is a lower bound. By these energies so much of what the capture frees goes to phonons that it would hardly give light, so its peak and width are only for information. In our tests in GaN, this method's emission peaks were 0.15 to 0.9 eV too low.", "That near the valence-band top, and at so high a charge, (+3/+1) may not lie in the gap at all, given the error of the correction for the cell's size. That near the conduction-band bottom, and at so high a charge, (−1/−2) and (−2/−3) may not lie in the gap at all, given the error of the correction for the cell's size.", "The size correction reaches 1.6 eV, so the energy at a charge of −3 is less sure. The level (+3/+1) lies inside r²SCAN's own valence band, and would leave the gap if it moved with that edge to HSE06's. The level (−1/−2) lies inside r²SCAN's own conduction band, and would leave the gap if it moved with that edge to HSE06's. The level (−2/−3) lies inside r²SCAN's own conduction band, and would leave the gap if it moved with that edge to HSE06's. The charge −2 is stable by only 0.01 eV, which is within this method's error, so it may not be stable at all."]}, "run_times": {"this_property": ["Our DFT code, r²SCAN single point (8 atoms, 54 k-points): 6 s on 4 vCPUs (AMD EPYC).", "Our DFT code, HSE06 single point with band energies (8 atoms, 5×5×5 k-mesh, bands at 2 k-points): 35 s on 16 vCPUs (AMD EPYC).", "Our DFT code, r²SCAN single point with band energies (8 atoms, 5×5×5 k-mesh, bands at 4 k-points): 7 s on 4 vCPUs (AMD EPYC).", "Our DFT code, r²SCAN DFPT Γ-point phonons, permittivity and Born charges with their ground state (8 atoms, 128 k-points, 432-point k-mesh for the density and further k-points of its own for the field's response): 66 s on 16 vCPUs (AMD EPYC).", "pydefect, finite-size charge corrections, 24 runs: 2 to 3 s each on 4 vCPUs (AMD EPYC), summing to 56 s.", "Its runs, timed or not, include those on the perfect crystal, and any on an element, but not those behind its hull of competing phases."]}}